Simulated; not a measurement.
{"formula": "SrEuAg2S2F2", "space_group": "P4mm", "property": "band gap", "method": {"name": "HSE06, without phonons or spin–orbit coupling", "program": "our DFT code", "known_error": "In our tests on three rock-salt chalcogenides of divalent europium, HSE06's gap was 1 to 1.5 eV narrower than the measured one, and we have no test on its other compounds."}, "notes": ["The least direct gap is taken within one spin.", "With divalent europium this gap depends on the code: VASP's is usually about 0.3 eV narrower than our DFT code's.", "HSE06 with spin–orbit coupling isn't set up here for magnets.", "The remaining notes are on the crystal's structure and ground state.", "r²SCAN can make the volume of a compound of divalent Eu 5% too small.", "r²SCAN can choose the wrong magnetic order in a metal."], "caution": "The crystal's structure or ground state is in some doubt; see the notes after the results.", "values": {"band_gap_eV": 1.03, "gap_type": "indirect, but nearly direct", "valence_top_at": "A", "conduction_bottom_at": "Γ", "least_direct_gap_eV": 1.06, "least_direct_gap_at": "Γ", "band_gap_with_spin_orbit_eV": null}, "structure": {"cell": {"a": 4.041, "c": 9.114}, "sites": [["Ag", "2c", 0.5, 0, 0], ["Sr", "1a", 0, 0, 0.3468], ["Eu", "1b", 0.5, 0.5, 0.6622], ["S", "1a", 0, 0, 0.8026], ["S", "1b", 0.5, 0.5, 0.1966], ["F", "2c", 0.5, 0, 0.5049]], "relaxed_in": "r²SCAN", "starting_structure": "a calculated one from the Open Quantum Materials Database"}, "ground_state": {"method": "r²SCAN", "program": "our DFT code", "energy_above_hull_meV_per_atom": 31, "band_gap_eV": 0.0, "magnetic_order": "ferromagnetic", "kind_of_order_is_decided_in_this_method": false}, "notes_on_the_results": {"notes": ["Both edges belong to the majority spin.", "The structure was relaxed as a metal's, since r²SCAN leaves it no gap.", "The remaining notes are on the crystal's structure and ground state.", "The magnetic order is undecided, since the lowest states are too close to rank with confidence.", "r²SCAN puts europium's filled 4f states too high, which often closes a gap, and then makes its magnetic order unreliable. In that functional the crystal's electrons nearly fill whole bands, so the real one may well be a semiconductor."]}, "run_times": {"this_property": ["Our DFT code, HSE06 single point with band energies (8 atoms, 147 k-points, bands at 6 k-points, spin-polarised): 54 s on 16 vCPUs (Intel Xeon)."]}}